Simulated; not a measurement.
{"formula": "CaPt2Ga5", "space_group": "Immm", "property": "relaxed structure and formation energy", "method": {"name": "r²SCAN", "program": "our DFT code", "known_error": "On alloys and other crystals with few anions or none in our tests, it missed measured formation enthalpies by 0.05 eV per atom and volumes by 1.5% on average. Its competing phases and elements may have used any of our builds. Put on one zero, their energies agreed within 0.13 meV per atom in nine of ten, but about one magnetic run in fifty ended in another state."}, "notes": ["A learned potential took the relaxation's first steps, and DFT finished it. No distortion of lower symmetry was looked for, except any that an order of spins or orbitals brings, so the crystal may be unstable against one.", "The values with spin–orbit coupling rest on a further run, with no atom moved. All the others leave it out. In our tests on six compounds, our DFT code and VASP differed by 0.01 eV per atom on average in the coupling's effect on the formation energy.", "The hull is built from a list of measured and predicted phases of these elements, in the same method. Most of those were relaxed by a learned potential and then loosely by DFT, which in a few left the potential's cell as it was.", "In our tests the cohesive energies of 22 transition metals missed by 0.4 eV per atom on average, and a compound carries its elements' errors in proportion.", "The states at the Fermi level are averaged over about 0.1 eV.", "A label such as Ga1 counts that element's sites, in the structure's order.", "The formation energy is relative to fcc Ca, fcc Pt and α-Ga.", "Our list of phases has no other structure of this formula, so none was compared."], "structure": {"cell": {"a": 3.976, "b": 7.389, "c": 9.894}, "sites": [["Ca", "2a", 0, 0, 0], ["Pt", "4j", 0.5, 0, 0.2556], ["Ga", "2d", 0.5, 0, 0.5], ["Ga", "8l", 0, 0.1955, 0.3549]], "relaxed_in": "r²SCAN", "before_relaxation": {"source": "a guess, made by putting other elements into a known structure and scaling its cell", "space_group": "Immm", "cell": {"a": 4.119, "b": 7.267, "c": 10.065}, "sites": [["Ca", "2a", 0, 0, 0], ["Pt", "4j", 0.5, 0, 0.2615], ["Ga", "2d", 0.5, 0, 0.5], ["Ga", "8l", 0, 0.1938, 0.3525]]}}, "values": {"formation_energy_eV_per_atom": -0.664, "energy_above_hull_meV_per_atom": 48, "cohesive_energy_eV_per_atom": 4.12, "band_gap_eV": 0.0, "states_at_fermi_level_per_eV_per_atom": 0.25, "unenhanced_sommerfeld_coefficient_mJ_per_K2_per_mol_of_atoms": 0.59, "density_g_per_cm3": 8.9, "volume_Å3_per_atom": 18.17, "magnetic_order": "none", "formation_energy_with_spin_orbit_eV_per_atom": -0.652, "band_gap_with_spin_orbit_eV": 0.0, "states_at_fermi_level_with_spin_orbit_per_eV_per_atom": 0.26, "dimensions_of_bonding": 3, "is_polar": false, "nearest_neighbours_Å": {"Pt–Ga": 2.42, "Ca–Pt": 3.22}, "neighbours": {"Ca": "4 Pt at 3.22 Å and 14 Ga (8 at 3.33, 2 at 3.69 and 4 at 3.80 Å)", "Pt": "7 Ga (1 at 2.42, 2 at 2.50 and 4 at 2.65 Å) and 2 Ca at 3.22 Å", "Ga1": "2 Pt at 2.42 Å (180° apart), 8 Ga at 2.85 Å and 2 Ca at 3.69 Å", "Ga2": "3 Pt (1 at 2.50 and 2 at 2.65 Å), 6 Ga at 2.85 to 2.99 Å and 2 Ca at 3.33 Å"}, "shortest_distances_of_other_pairs_Å": {"Ca–Ca": 3.98, "Pt–Pt": 3.98}, "lowest_mixture_of_other_formulas": [{"formula": "Ca2Pt3Ga9", "space_group": "Cmcm", "share_of_atoms": 0.656, "formation_energy_eV_per_atom": -0.697, "structure_is_by_analogy": true}, {"formula": "PtGa2", "space_group": "Fm-3m", "share_of_atoms": 0.188, "formation_energy_eV_per_atom": -0.63, "structure_is_from": "the Materials Project"}, {"formula": "Ca2Pt3Ga5", "space_group": "Ibam", "share_of_atoms": 0.156, "formation_energy_eV_per_atom": -0.875, "structure_is_by_analogy": true}], "energy_above_that_mixture_meV_per_atom": 48}, "notes_on_the_results": {"notes": ["No moments survive from a start with parallel spins."]}, "run_times": {"relaxation_and_ground_state": ["The learned potential PET-MAD, first guess at the structure, which DFT may not use (8 atoms): 14 s on 4 vCPUs (Intel Xeon).", "Our DFT code, r²SCAN single point, 4 runs (8 atoms): from 9 s (72 k-points, spin-polarised) to 19 s (640 k-points) on 4 vCPUs, summing to 55 s.", "Our DFT code, r²SCAN relaxation, 2 runs (8 atoms): 8 s (288 k-points, 7 steps) and 12 s (640 k-points, 5 steps) on 16 vCPUs (AMD EPYC).", "Our DFT code, r²SCAN single point with band energies (8 atoms, 288 k-points, bands at 286 k-points): 10 s on 16 vCPUs (AMD EPYC).", "Our DFT code, r²SCAN single point with density of states (8 atoms, 135 k-points, 1,080-point k-mesh for the density of states): 27 s on 4 vCPUs (Intel Xeon).", "Our DFT code, r²SCAN+SOC single point with density of states (8 atoms, 135 k-points, 1,080-point k-mesh for the density of states): 21 s on 16 vCPUs (AMD EPYC).", "Together these used 20 vCPU-minutes."]}}